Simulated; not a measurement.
{"formula": "TiV2Ru3", "space_group": "P4/mmm", "property": "electric field gradients and quadrupole couplings", "method": {"name": "r²SCAN", "program": "dft", "known_error": "In our tests on 74 crystals, none a known magnet or with a U, 83 quadrupole couplings lay typically 10% from the measured ones, but small ones can be far off, and in four salts with nearly degenerate d orbitals Fe's Mössbauer splittings were mostly 1.6 to 3 times too large."}, "notes": ["The gradients are for atoms at rest. Vzz is the tensor's principal value of largest size. A coupling is the size of eQVzz/h, for the isotope's tabulated quadrupole moment Q (Stone, IAEA, INDC(NDS)-0833, 2021). A site's number counts its element's sites in the structure's order.", "The remaining notes are on the crystal's structure and ground state.", "r²SCAN can give a metal moments that are too large, or that the real one lacks, and can choose the wrong order."], "caution": "Some of these results are doubtful; see the notes after them.", "structure": {"cell": {"a": 3.027, "c": 9.011}, "sites": [["Ti", "1a", 0, 0, 0], ["V", "2g", 0, 0, 0.3371], ["Ru", "1d", 0.5, 0.5, 0.5], ["Ru", "2h", 0.5, 0.5, 0.1708]], "relaxed_in": "r²SCAN", "starting_structure": "a calculated one from the Alexandria database"}, "values": {"sites": {"Ti": {"Vzz_1e21_V_per_m2": 0.29, "asymmetry": 0.11, "isotope": "49Ti", "quadrupole_coupling_size_MHz": 1.72, "highest_NQR_line_MHz": 0.369}, "V": {"Vzz_1e21_V_per_m2": -1.11, "asymmetry": 0.09, "isotope": "51V", "quadrupole_coupling_size_MHz": 1.39, "highest_NQR_line_MHz": 0.298}, "Ru1": {"Vzz_1e21_V_per_m2": 2.51, "asymmetry": 0.51, "isotope": "101Ru", "quadrupole_coupling_size_MHz": 27.9, "highest_NQR_line_MHz": 8.01}, "Ru2": {"Vzz_1e21_V_per_m2": 1.58, "asymmetry": 0.46, "isotope": "101Ru", "quadrupole_coupling_size_MHz": 17.6, "highest_NQR_line_MHz": 5.09}}}, "ground_state": {"method": "r²SCAN", "program": "dft", "energy_above_hull_meV_per_atom": 30, "magnetic_order": "ferromagnetic"}, "notes_on_the_results": {"notes": ["Among the atoms of V, Vzz lies along 2 different directions.", "By Löwdin's projections, V's d orbitals hold 3.80 electrons, and dxy + dx²−y² − (dxz + dyz)/2 − dz² is −0.06, with z along the axis of Vzz. These counts move charge from anions to cations, so they compare only between sites with like neighbours, and to about 0.03 electron. A positive imbalance makes Vzz more positive, but uneven p orbitals, which aren't counted, often outweigh it.", "At Ti, Ru1 and Ru2, a coarser mesh of k-points may change the gradient by up to a quarter, or by 0.04 × 10²¹ V/m² where it is small.", "The gradients are those of the magnetic state, whose order, uneven filling of the orbitals or slight distortion can give a site a gradient or an asymmetry that the structure's symmetry forbids. Where it makes a site's atoms differ, the largest is given. Vzz runs from −1.11 to +0.35 at V. An NQR line leaves out the hyperfine field of that order, which would split it.", "The remaining notes are on the crystal's structure and ground state.", "A distortion to a lower symmetry strains the crystal by up to 0.5% and shifts atoms by up to 0.09 Å, which is averaged out in the structure that is given."]}, "run_times": {"this_property": ["r²SCAN single point with electric field gradients, 2 runs (12 atoms, spin-polarised): 4.7 min (528 k-points) and 8.1 min (1,188 k-points) on 4 vCPUs (Intel Xeon).", "r²SCAN single point (12 atoms, 528 k-points, spin-polarised): 4.8 min on 4 vCPUs (Intel Xeon).", "Together these used 70 vCPU-minutes."]}}